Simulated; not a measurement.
{"formula": "KNaUF6", "space_group": "P-3", "property": "refractive index and optical absorption", "method": {"name": "r²SCAN+U by independent particles, moved to HSE06's gap, without excitons, local fields, phonons or spin–orbit coupling", "program": "dft", "known_error": "We have no test on magnets, and in our tests on 54 other crystals with direct gaps over 1.2 eV, it missed the refractive index measured below the gap by 3% on average."}, "notes": ["In a magnet one shift for all transitions is crude, and those within an ion's own shell, which colour many such crystals, are missing. With uranium, spin–orbit coupling could lower the edge by anything from almost nothing to about 1.2 eV, and no value from this spectrum is corrected for that. If p, d or f levels of uranium form a band edge, spin–orbit coupling mixes them, which can brighten a weak or forbidden transition, though not one that parity forbids, and can shrink the spread between polarisations. r²SCAN+U misplaces the f levels of uranium, so the transitions from or to them are unreliable.", "Spin–orbit coupling, which is left out, splits a partly filled f shell, and may change the gap and this spectrum markedly.", "The onsets share the error of HSE06's gap. We have no test on such magnets, and in our tests on four magnetic dioxides of actinides HSE06 missed the measured gap by 0.3 eV on average.", "The remaining notes are on the crystal's structure and ground state.", "The ground state's moments on uranium are the spins alone, without the orbital moments that spin–orbit coupling brings. The real moments on uranium, and their order, may be quite different, or they may vanish.", "In our tests on UO₂, CeO₂ and CeF₃, the gap in r²SCAN+U was about 1 to 3 eV too narrow (against the measured gaps in Chen and Kaltsoyannis, J. Phys. Chem. C 126, 11426, 2022; Lukens et al., Chemical Science, 2023; and Itoh et al., Journal of Luminescence, 2009).", "With spin–orbit coupling a gap in r²SCAN+U is usually too narrow, so it needn't be nearer the real one than the gap without.", "r²SCAN+U can choose the wrong magnetic order, or give one to a crystal that really has none."], "caution": "Some of these results are doubtful; see the notes after them.", "values": {"refractive_index_at_long_wavelengths": 1.52, "electronic_permittivity": 2.3, "refractive_index_at_589_nm": 1.53, "refractive_index_at_589_nm_by_polarisation": {"across c": 1.52, "along c": 1.54}, "birefringence_at_long_wavelengths": 0.018, "birefringence_at_589_nm": 0.019, "abbe_number": 72, "onset_of_direct_absorption_at_1_per_μm_eV": 4.54, "onset_above_band_gap_eV": 0.84, "onset_of_direct_absorption_at_10_per_μm_eV": 6.97, "direct_absorption_at_589_nm_per_μm": 0, "efficiency_of_an_ideal_solar_cell_0.5_μm_thick_by_direct_absorption_percent": 0.0}, "structure": {"cell": {"a": 6.225, "c": 7.77}, "sites": [["K", "2d", "1/3", "2/3", 0.1103], ["Na", "2c", 0, 0, 0.2736], ["U", "2d", "1/3", "2/3", 0.621], ["F", "6g", 0.0799, 0.39, 0.4027], ["F", "6g", 0.1097, 0.3849, 0.8212]], "relaxed_in": "r²SCAN+U (U = 1 eV on uranium)", "starting_structure": "a guess, made by putting other elements into another crystal's structure, and relaxing or resizing it with learned potentials"}, "ground_state": {"method": "r²SCAN+U", "program": "dft", "energy_above_hull_meV_per_atom": 0, "magnetic_order": "antiferromagnetic", "kind_of_order_is_decided_in_this_method": false}, "notes_on_the_results": {"notes": ["Every transition is moved up by 1.63 eV, which makes the least direct gap 3.70 eV, as in HSE06. That is also its band gap.", "The transition across r²SCAN+U's least direct gap, at M, is forbidden or nearly so: its Kane energy 2|p|²/m is under 0.01 eV. No transition at that point up to 3.0 eV higher has a mean Kane energy of 1 eV.", "Direct absorption that is under 1 per μm, but can still matter in a thick piece, begins at the least direct gap of 3.70 eV.", "Some polarisation reaches 1 per μm at 4.53 eV, but from 4.63 to 4.89 eV none does, and only at 4.94 eV do they all. By axis, it is first reached at 4.53 eV across c and 4.90 eV along c. In between, the strongest absorption falls back to 0.00 per μm, at 4.68 eV.", "Up to 11 eV, the mean ε₂, smoothed by 0.1 eV, has peaks of 0.10 at 5.0 eV, 0.66 at 7.1 eV, 1.8 at 8.3 eV and 0.97 at 9.5 eV.", "A weaker band lies below the main absorption, and the onset at 1 per μm may be either's.", "The remaining notes are on the crystal's structure and ground state.", "The magnetic order is undecided, since the lowest states are too close to rank with confidence.", "The gap depends on the order: in r²SCAN+U and on the same k-points, another state, with a net moment of 2.0 μB per formula unit, has a gap that is 0.14 eV narrower."]}, "run_times": {"this_property": ["HSE06 single point with band energies, 2 runs (18 atoms, 36 k-points, bands at 3 k-points, spin-polarised): 4.0 to 4.5 min each on 16 vCPUs (Intel Xeon).", "PBEsol+U single point, 2 runs (18 atoms, 12 k-points, spin-polarised): 12 to 15 s each on 4 vCPUs (Intel Xeon).", "PBEsol+U search for the lowest filling of the orbitals (18 atoms, 12 k-points, spin-polarised, light settings): 60 s on 4 vCPUs (Intel Xeon).", "r²SCAN+U single point with independent-particle optics, 2 runs (18 atoms, 144 k-points, spin-polarised): 69 s (1 k-point for the optics, 51 empty bands) and 17 min (80 empty bands, k·p interpolation between the k-points) on 16 vCPUs (Intel Xeon).", "Together these used 7.3 vCPU-hours."]}}